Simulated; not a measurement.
{"formula": "Cs3CuBr5", "space_group": "I422", "property": "magnetic ground state among collinear orders", "method": {"name": "r²SCAN+U+rVV10 (U = 3 eV on Cu)", "program": "dft", "known_error": "It can choose the wrong order, or give one to a crystal that really has none, and on three antiferromagnets of divalent Cu in our tests, r²SCAN with a U made the strongest coupling 1.3 to 1.9 times the measured one. Its competing phases and elements may have used any of our builds. Put on one zero, their energies agreed within 0.13 meV per atom in nine of ten, but about one magnetic run in fifty ended in another state."}, "notes": ["The moments are spins alone, and a site's is that within a sphere whose radius is about 0.4 of its atom's shortest bond.", "A label such as Br2 counts that element's sites, in the structure's order.", "In our tests on five chlorides and bromides, the gap in r²SCAN with a U was up to 1.5 eV too narrow.", "With a U, an order of the d orbitals can distort a crystal far more than it really does."], "caution": "Some of these results are doubtful; see the notes after them.", "structure": {"cell": {"a": 9.414, "c": 15.333}, "sites": [["Cs", "2a", 0, 0, 0], ["Cs", "2b", 0, 0, 0.5], ["Cs", "8j", 0.1602, 0.6602, 0.25], ["Cu", "4c", 0, 0.5, 0], ["Br", "4e", 0, 0, 0.2388], ["Br", "16k", 0.1276, 0.3468, 0.4045]], "relaxed_in": "r²SCAN+U+rVV10 (U = 3 eV on Cu)", "starting_structure": "a calculated one from the Alexandria database"}, "values": {"magnetic_order": "ferromagnetic", "kind_of_order_is_decided_in_this_method": false, "net_moment_μB_per_formula_unit": 1.0, "magnetisation_T": 0.034, "site_moments_μB": {"Cu": 0.52, "Br2": 0.07}, "list_of_orders": [{"order": "parallel spins", "energy_meV_per_magnetic_atom": 0}, {"order": "spins opposed in none of the Cu–Cu pairs at 6.66 Å and all at 7.67 Å", "energy_meV_per_magnetic_atom": 0.1}, {"order": "spins opposed in half of the Cu–Cu pairs at 6.66 Å and all at 7.67 Å", "energy_meV_per_magnetic_atom": 0.1}, {"order": "spins opposed in half of the Cu–Cu pairs at 6.66 Å and half at 7.67 Å", "energy_meV_per_magnetic_atom": 0.2}, {"order": "spins opposed in all of the Cu–Cu pairs at 6.66 Å and none at 7.67 Å", "energy_meV_per_magnetic_atom": 0.3}]}, "ground_state": {"method": "r²SCAN+U+rVV10", "program": "dft", "energy_above_hull_meV_per_atom": 17}, "notes_on_the_results": {"notes": ["By their coarse meshes of k-points, the list's energies can be several meV off.", "The lowest orders that were compared lie within 1 meV per magnetic atom of each other, so in this method the crystal would order only below about 10 K, if at all, unless other pairs of spins couple more strongly.", "The crystal's relaxation began in space group I4/mcm with 18 atoms in the primitive cell, and didn't keep that symmetry.", "The magnetic order is undecided, since the lowest states are too close to rank with confidence. One of them has opposed spins and no net moment, and the values are for another.", "This is the lowest state found from eight collinear starts. The list's distances and energies, per Cu, are from rougher runs with fewer k-points, on the structure relaxed from parallel spins. With the full k-points, and relaxed only where that promised a gain, the best other state lies 0.1 meV per Cu higher. The list leaves out further states, from +0.2 up.", "The electrons with a U may settle in several states, and this is the lowest that a search found in this cell. The orbitals with a U have less symmetry than the starting structure, and the atoms were free to follow. A run that starts from free atoms' orbitals, with high parallel spins, ends instead in a metal. That lies 19 meV per atom above the lowest state that a search of the orbitals finds, with both on a starting guess that a learned potential had relaxed and DFT hadn't."]}}